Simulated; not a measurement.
{"formula": "LaSb3O9", "space_group": "Cmcm", "property": "point defect", "of": {"defect": "Cl on O's site", "site": ["O", "8f", 0, 0.1638, 0.6151]}, "method": {"name": "HSE06 supercell at one k-point, with the atoms held where r²SCAN left them after a search in PBEsol, and corrected for its size", "program": "VASP 6.6.1, with our DFT code for the band gap and the permittivities, and pydefect 0.10.1 for the correction", "known_error": "Twenty donors' levels were 0.13 eV from measured ones on average, but the eight deeper than 0.1 eV were 0.3 off and the worst 1.2."}, "notes": ["VASP then ran HSE06 on three of the defect's structures and on the perfect cell, with the atoms held. Those are the states that were stable in r²SCAN or might become so, and the hybrid hasn't tested any other charge. The valence-band top is the perfect cell's highest level, moved by r²SCAN's step from its k-point to the true top, and the gap of 3.5 eV is HSE06's by our DFT code. These values leave out spin–orbit coupling, which hardly changes the ground state's gap.", "Only the nearest neighbours are listed, so longer bonds may be left out.", "The remaining notes are on the crystal's structure and ground state.", "The gap in r²SCAN is typically 20 to 30% too narrow, by our tests."], "caution": "Some of these results are doubtful; see the notes after them.", "structure": {"cell": {"a": 6.556, "b": 8.894, "c": 11.816}, "sites": [["La", "4c", 0, 0.2552, 0.25], ["Sb", "4a", 0, 0, 0], ["Sb", "8f", 0, 0.3783, 0.5917], ["O", "4c", 0, 0.5607, 0.25], ["O", "8f", 0, 0.1638, 0.6151], ["O", "8f", 0, 0.3961, 0.074], ["O", "16h", 0.196, 0.112, 0.0984]], "relaxed_in": "r²SCAN", "starting_structure": "a measured one from the Crystallography Open Database"}, "values": {"host_band_gap_eV": 3.51, "stable_charges": null, "transition_levels": [{"charges": "+1/-1", "above_valence_band_eV": null, "below_conduction_band_eV": null}]}, "ground_state": {"method": "r²SCAN", "program": "our DFT code", "energy_above_hull_meV_per_atom": 0, "magnetic_order": "none"}, "notes_on_the_results": {"notes": ["Charges from +1 to −1 were calculated, in a supercell of 104 atoms whose images lie 11.0 Å apart. There, at one mean-value k-point, away from Γ, VASP relaxed 14 defect structures with PBEsol, and then, with r²SCAN, the best at each charge that the defect held. A relaxation stops, often at its first step in the second functional, once it is predicted to gain under 4 meV more in the first or 8 meV in the second, and that gain is counted. One that runs out of steps may have up to 50 meV left. The size correction (after Kumagai and Oba) uses a static permittivity of 12.7 to 19.9 by axis. Of three sites it is on the one that is lowest at a charge of +1, by 0.55 and 1.12 eV in PBEsol. Its other charges were started only there, and on another site its levels may differ. Of the five sites that O has, only three were calculated.", "As the Fermi level rises through the gap, the defect's charge seems to go from +1 to −1. (+1/−1) isn't settled: at a charge of 0, the study in r²SCAN, with self-interaction taken out, traps its electron, and the hybrid binds it less than that study does, and by under 0.6 eV if at all, on a structure from that study. Whatever that state's energy, the charges +1 and −1 cross 3.32 eV above the valence-band top and 0.19 eV below the conduction-band bottom, so the donor level is at least that deep. The charge of −1 may not be stable at all, since the state at a charge of 0 may lie lower.", "Counting from the valence-band top, the study from r²SCAN's energies, in the same gap, has (+1/0) at 3.04 eV. That study's energy at a charge of 0 isn't plain r²SCAN's, whose self-interaction tends to spread a carrier. The trapped electron's energy is taken from its orbital, as calculated in the same structure without that carrier. Not all of that study's levels are settled.", "At a charge of +1, it has 2 Sb at 2.41 to 2.60 Å and 3 O at 2.75 to 2.84 Å, where O had 2 Sb at 1.93 to 1.99 Å and 2 O at 2.78 Å, and lies 0.5 Å off the site. At a charge of −1, it has 2 Sb at 2.39 to 2.88 Å and 2 O at 2.59 to 2.90 Å, where O had 2 Sb at 1.93 to 1.99 Å and 1 O at 2.92 Å, and lies 0.8 Å off the site.", "With self-interaction taken out, the study in r²SCAN traps an electron 0.48 eV from the conduction-band bottom, at a charge of 0. Methods can differ by half an eV or more on such a carrier, even on one structure.", "These further numbers aren't settled. A state at a charge of 0 isn't counted, since a carrier is bound less than in r²SCAN with its self-interaction taken out. If it is counted, then by HSE06's own states, at +1, 0 and −1, (+1/0) lies 0.01 eV inside the conduction band.", "No starting structure put a second electron into the first one's distortion, so a state with two may lie lower than any here, which would deepen its level or add one.", "HSE06 often makes so wide a gap too narrow, by a few tenths of an eV or, in the widest, by over 2 eV, so levels may lie further from one edge or both than is given, and one just inside the true gap may be missed.", "The remaining notes are on the crystal's structure and ground state.", "The crystal's relaxation began in space group P2_1/m with 26 atoms in the primitive cell, and ended within 0.03 Å of the higher symmetry of space group Cmcm."]}, "run_times": {"this_property": ["Our DFT code, r²SCAN single point (26 atoms, 24 k-points): 29 s on 4 vCPUs (Intel Xeon).", "Our DFT code, r²SCAN single point (26 atoms, 120 k-points): 14 s on 16 vCPUs (AMD EPYC).", "Our DFT code, HSE06 single point (26 atoms, 24 k-points): 1.8 min on 16 vCPUs (AMD EPYC).", "Our DFT code, r²SCAN single point with band energies (26 atoms, 72 k-points, bands at 4 k-points): 9 s on 16 vCPUs (AMD EPYC).", "Our DFT code, r²SCAN DFPT Γ-point phonons, permittivity and Born charges with their ground state (26 atoms, 48 k-points, further k-points of its own for the field's response): 2.1 min on 16 vCPUs (AMD EPYC).", "pydefect, finite-size charge corrections, 21 runs: 2 to 4 s each on 4 vCPUs, summing to 51 s.", "Its runs, timed or not, include those on the perfect crystal, and the semilocal search for the defect's structures."]}}